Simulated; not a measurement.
{"material": "amorphous Al₀.₉B₀.₁O₁.₂₉N₀.₁₄ on GaN", "family": "amorphous insulators on GaN and silicon carbide", "design": {"channel": "GaN", "host": "Al", "guest": "B", "share": 0.1, "nitrogen": 0.1}, "what": "one periodic stack of amorphous Al₀.₉B₀.₁O₁.₂₉N₀.₁₄ and GaN(0001), with two interfaces", "formula": "Al50Ga120B5H18N129O78", "method": "Quenched from the melt with the learned potential PET-MAD, and partly relaxed in r²SCAN with the channel's inner planes held. The barriers use this stack's line-up, HSE06 edges for the channel, and dielectric-dependent PBE0 edges for the vibrating glass. The channel is two mirrored halves, whose backs are capped with hydrogen and face each other across a gap.", "check_against_measurements": {"summary": "Barriers for holes were compared with 18 photoemission values from three groups, mostly of simple oxides on GaN. A change of insulator within one group's values was 0.63 eV off, against 1.03 eV for predicting no change, but among the metal oxides alone it was hardly better than predicting no change. Barriers for electrons failed the same check (1.6 eV off, no better than no change), and oxynitrides, the interface's own dipole and the other properties are unchecked.", "properties": {"barrier for holes": {"bar": "missed, with an error in a change of 0.63 eV, where 0.5 was allowed and predicting no change gives 1.03", "least_change_taken_as_resolved": "0.65 eV"}}, "failed": {"barrier for electrons": "an error in a change of 1.63 eV, against a bar of 0.50 and 1.60 for predicting no change"}}, "known_limit": "Against 12 measured cases on GaN and SiC, ten of this method's conduction edges were within about 0.8 eV, as often high as low. MgO's was about 3 eV too low, and that of an oxide of Al and Ti 1.5 eV too high. So a change in the barrier for electrons between insulators was no better than predicting none.", "caveats": ["By our own rule, a cell is partly crystallised if its cations' strongest Bragg peak is over half a perfect crystal's. Glassy ones have 0.15 to 0.4 of it, and some lie between.", "The hybrid's gaps of these glasses can miss those of real films by about 2 eV either way. Silica's is 9.9 eV against a measured 8.9 (Afanas'ev and Stesmans, 2000), and MgO's barriers on GaN are 2.3 eV for holes and 0.1 for electrons, against a measured 1.2 and 2.8 (Supardan and colleagues, 2019)."], "against_photoemission": "This very pair wasn't compared. In the check's Al₂O₃ on GaN, the insulator's conduction edge over the channel's valence edge is 0.13 eV above the median of 3 series of measurements (whose values span 0.8 eV), and the barrier for holes is within 0.1 eV of the median of 2 series of measurements (whose values span 0.8 eV). Nitrogen moves the valence edge, and this design may miss by another amount.", "quench_ps": 13.8, "partly_crystallised": false, "strongest_bragg_peak_of_the_cations": 0.19, "barriers_ev": {"electrons": 2.859, "holes": 0.745}, "r2scan_gap_at_one_k_point_ev": 0.447, "largest_force_left_ev_angstrom": 0.049, "structure_from_learned_potential": {"lattice_angstrom": [[9.567, 5.524, 0.0], [-9.567, 5.524, 0.0], [0.0, 0.0, 46.913]], "sites_fractional": [["Ga", 0.0065, 0.5054, 0.6027], ["Ga", 0.1714, 0.8359, 0.595], ["Ga", 0.9948, 0.002, 0.5986], ["Ga", 0.1698, 0.3343, 0.5936], ["Ga", 0.3324, 0.6633, 0.5956], ["Ga", 0.3395, 0.1611, 0.601], ["Ga", 0.5072, 0.5077, 0.594], ["Ga", 0.6651, 0.8307, 0.6001], ["Ga", 0.5047, 0.0016, 0.5988], ["Ga", 0.6698, 0.3319, 0.6001], ["Ga", 0.8256, 0.6651, 0.6], ["Ga", 0.8369, 0.1722, 0.5943], ["N", 0.1641, 0.6649, 0.5839], ["N", 0.34, 0.0023, 0.5834], ["N", 0.1709, 0.1624, 0.5858], ["N", 0.3353, 0.4987, 0.5819], ["N", 0.5002, 0.8323, 0.5849], ["N", 0.5023, 0.3332, 0.5865], ["N", 0.6721, 0.6735, 0.5818], ["N", 0.8298, 0.0, 0.5839], ["N", 0.6676, 0.1689, 0.5837], ["N", 0.8372, 0.5008, 0.5876], ["N", 0.9983, 0.8343, 0.5867], ["N", 0.0051, 0.3424, 0.5835], ["Ga", 0.1652, 0.665, 0.5425], ["Ga", 0.3351, 0.001, 0.5424], ["Ga", 0.1677, 0.1648, 0.5431], ["Ga", 0.3339, 0.5004, 0.5412], ["Ga", 0.501, 0.8337, 0.5431], ["Ga", 0.5003, 0.3323, 0.5434], ["Ga", 0.6683, 0.6688, 0.5417], ["Ga", 0.8321, 0.9988, 0.5426], ["Ga", 0.6659, 0.1669, 0.5424], ["Ga", 0.8345, 0.5002, 0.5443], ["Ga", 0.9984, 0.8329, 0.5435], ["Ga", 0.0005, 0.336, 0.5421], ["N", 0.0, 0.5, 0.5291], ["N", 0.1667, 0.8333, 0.5291], ["N", 0.0, 0.0, 0.5291], ["N", 0.1667, 0.3333, 0.5291], ["N", 0.3333, 0.6667, 0.5291], ["N", 0.3333, 0.1667, 0.5291], ["N", 0.5, 0.5, 0.5291], ["N", 0.6667, 0.8333, 0.5291], ["N", 0.5, 0.0, 0.5291], ["N", 0.6667, 0.3333, 0.5291], ["N", 0.8333, 0.6667, 0.5291], ["N", 0.8333, 0.1667, 0.5291], ["Ga", 0.0, 0.5, 0.4874], ["Ga", 0.1667, 0.8333, 0.4874], ["Ga", 0.0, 0.0, 0.4874], ["Ga", 0.1667, 0.3333, 0.4874], ["Ga", 0.3333, 0.6667, 0.4874], ["Ga", 0.3333, 0.1667, 0.4874], ["Ga", 0.5, 0.5, 0.4874], ["Ga", 0.6667, 0.8333, 0.4874], ["Ga", 0.5, 0.0, 0.4874], ["Ga", 0.6667, 0.3333, 0.4874], ["Ga", 0.8333, 0.6667, 0.4874], ["Ga", 0.8333, 0.1667, 0.4874], ["N", 0.1667, 0.6667, 0.4737], ["N", 0.3333, 1.0, 0.4737], ["N", 0.1667, 0.1667, 0.4737], ["N", 0.3333, 0.5, 0.4737], ["N", 0.5, 0.8333, 0.4737], ["N", 0.5, 0.3333, 0.4737], ["N", 0.6667, 0.6667, 0.4737], ["N", 0.8333, 1.0, 0.4737], ["N", 0.6667, 0.1667, 0.4737], ["N", 0.8333, 0.5, 0.4737], ["N", 0.0, 0.8333, 0.4737], ["N", 1.0, 0.3333, 0.4737], ["Ga", 0.1667, 0.6667, 0.432], ["Ga", 0.3333, 1.0, 0.432], ["Ga", 0.1667, 0.1667, 0.432], ["Ga", 0.3333, 0.5, 0.432], ["Ga", 0.5, 0.8333, 0.432], ["Ga", 0.5, 0.3333, 0.432], ["Ga", 0.6667, 0.6667, 0.432], ["Ga", 0.8333, 1.0, 0.432], ["Ga", 0.6667, 0.1667, 0.432], ["Ga", 0.8333, 0.5, 0.432], ["Ga", 0.0, 0.8333, 0.432], ["Ga", 1.0, 0.3333, 0.432], ["N", 0.0, 0.5, 0.4183], ["N", 0.1667, 0.8333, 0.4183], ["N", 0.0, 0.0, 0.4183], ["N", 0.1667, 0.3333, 0.4183], ["N", 0.3333, 0.6667, 0.4183], ["N", 0.3333, 0.1667, 0.4183], ["N", 0.5, 0.5, 0.4183], ["N", 0.6667, 0.8333, 0.4183], ["N", 0.5, 0.0, 0.4183], ["N", 0.6667, 0.3333, 0.4183], ["N", 0.8333, 0.6667, 0.4183], ["N", 0.8333, 0.1667, 0.4183], ["Ga", 0.0, 0.5, 0.3766], ["Ga", 0.1667, 0.8333, 0.3766], ["Ga", 0.0, 0.0, 0.3766], ["Ga", 0.1667, 0.3333, 0.3766], ["Ga", 0.3333, 0.6667, 0.3766], ["Ga", 0.3333, 0.1667, 0.3766], ["Ga", 0.5, 0.5, 0.3766], ["Ga", 0.6667, 0.8333, 0.3766], ["Ga", 0.5, 0.0, 0.3766], ["Ga", 0.6667, 0.3333, 0.3766], ["Ga", 0.8333, 0.6667, 0.3766], ["Ga", 0.8333, 0.1667, 0.3766], ["N", 0.1667, 0.6667, 0.363], ["N", 0.3333, 1.0, 0.363], ["N", 0.1667, 0.1667, 0.363], ["N", 0.3333, 0.5, 0.363], ["N", 0.5, 0.8333, 0.363], ["N", 0.5, 0.3333, 0.363], ["N", 0.6667, 0.6667, 0.363], ["N", 0.8333, 1.0, 0.363], ["N", 0.6667, 0.1667, 0.363], ["N", 0.8333, 0.5, 0.363], ["N", 0.0, 0.8333, 0.363], ["N", 1.0, 0.3333, 0.363], ["H", 0.3333, 1.0, 0.3412], ["H", 0.1667, 0.1667, 0.3412], ["H", 0.3333, 0.5, 0.3412], ["H", 0.5, 0.8333, 0.3412], ["H", 0.6667, 0.6667, 0.3412], ["H", 0.6667, 0.1667, 0.3412], ["H", 0.8333, 0.5, 0.3412], ["H", 0.0, 0.8333, 0.3412], ["H", 1.0, 0.3333, 0.3412], ["Ga", 0.0036, 0.5005, 0.0037], ["Ga", 0.1656, 0.8338, 0.0014], ["Ga", 0.9995, 0.006, 0.0007], ["Ga", 0.1695, 0.3387, 0.0034], ["Ga", 0.3356, 0.6667, 0.9982], ["Ga", 0.3312, 0.1677, 0.0034], ["Ga", 0.5071, 0.4933, 0.9959], ["Ga", 0.6733, 0.8371, 0.9959], ["Ga", 0.4979, 0.0008, 0.0012], ["Ga", 0.6663, 0.3332, 0.0004], ["Ga", 0.8413, 0.6714, 0.9996], ["Ga", 0.8299, 0.1655, 0.002], ["N", 0.1694, 0.6695, 0.0143], ["N", 0.3314, 0.9993, 0.0146], ["N", 0.1659, 0.1697, 0.0152], ["N", 0.344, 0.5028, 0.0127], ["N", 0.5032, 0.8342, 0.0114], ["N", 0.5008, 0.3312, 0.0142], ["N", 0.6689, 0.6657, 0.0105], ["N", 0.8328, 0.0006, 0.0145], ["N", 0.6641, 0.1671, 0.0146], ["N", 0.8341, 0.5006, 0.0142], ["N", 0.0017, 0.8399, 0.0136], ["N", 0.9988, 0.3315, 0.0151], ["Ga", 0.1681, 0.6676, 0.0558], ["Ga", 0.3333, 0.9997, 0.0561], ["Ga", 0.1659, 0.1665, 0.0564], ["Ga", 0.3366, 0.5015, 0.0548], ["Ga", 0.5012, 0.8331, 0.0542], ["Ga", 0.5007, 0.3344, 0.0556], ["Ga", 0.6663, 0.6666, 0.0537], ["Ga", 0.8326, 0.9992, 0.0555], ["Ga", 0.6663, 0.1671, 0.0559], ["Ga", 0.8328, 0.5, 0.0557], ["Ga", 0.9999, 0.8342, 0.0555], ["Ga", 0.9994, 0.3324, 0.0565], ["N", 0.0, 0.5, 0.069], ["N", 0.1667, 0.8333, 0.069], ["N", 0.0, 0.0, 0.069], ["N", 0.1667, 0.3333, 0.069], ["N", 0.3333, 0.6667, 0.069], ["N", 0.3333, 0.1667, 0.069], ["N", 0.5, 0.5, 0.069], ["N", 0.6667, 0.8333, 0.069], ["N", 0.5, 0.0, 0.069], ["N", 0.6667, 0.3333, 0.069], ["N", 0.8333, 0.6667, 0.069], ["N", 0.8333, 0.1667, 0.069], ["Ga", 0.0, 0.5, 0.1107], ["Ga", 0.1667, 0.8333, 0.1107], ["Ga", 0.0, 0.0, 0.1107], ["Ga", 0.1667, 0.3333, 0.1107], ["Ga", 0.3333, 0.6667, 0.1107], ["Ga", 0.3333, 0.1667, 0.1107], ["Ga", 0.5, 0.5, 0.1107], ["Ga", 0.6667, 0.8333, 0.1107], ["Ga", 0.5, 0.0, 0.1107], ["Ga", 0.6667, 0.3333, 0.1107], ["Ga", 0.8333, 0.6667, 0.1107], ["Ga", 0.8333, 0.1667, 0.1107], ["N", 0.1667, 0.6667, 0.1244], ["N", 0.3333, 1.0, 0.1244], ["N", 0.1667, 0.1667, 0.1244], ["N", 0.3333, 0.5, 0.1244], ["N", 0.5, 0.8333, 0.1244], ["N", 0.5, 0.3333, 0.1244], ["N", 0.6667, 0.6667, 0.1244], ["N", 0.8333, 1.0, 0.1244], ["N", 0.6667, 0.1667, 0.1244], ["N", 0.8333, 0.5, 0.1244], ["N", 0.0, 0.8333, 0.1244], ["N", 1.0, 0.3333, 0.1244], ["Ga", 0.1667, 0.6667, 0.1661], ["Ga", 0.3333, 1.0, 0.1661], ["Ga", 0.1667, 0.1667, 0.1661], ["Ga", 0.3333, 0.5, 0.1661], ["Ga", 0.5, 0.8333, 0.1661], ["Ga", 0.5, 0.3333, 0.1661], ["Ga", 0.6667, 0.6667, 0.1661], ["Ga", 0.8333, 1.0, 0.1661], ["Ga", 0.6667, 0.1667, 0.1661], ["Ga", 0.8333, 0.5, 0.1661], ["Ga", 0.0, 0.8333, 0.1661], ["Ga", 1.0, 0.3333, 0.1661], ["N", 0.0, 0.5, 0.1797], ["N", 0.1667, 0.8333, 0.1797], ["N", 0.0, 0.0, 0.1797], ["N", 0.1667, 0.3333, 0.1797], ["N", 0.3333, 0.6667, 0.1797], ["N", 0.3333, 0.1667, 0.1797], ["N", 0.5, 0.5, 0.1797], ["N", 0.6667, 0.8333, 0.1797], ["N", 0.5, 0.0, 0.1797], ["N", 0.6667, 0.3333, 0.1797], ["N", 0.8333, 0.6667, 0.1797], ["N", 0.8333, 0.1667, 0.1797], ["Ga", 0.0, 0.5, 0.2214], ["Ga", 0.1667, 0.8333, 0.2214], ["Ga", 0.0, 0.0, 0.2214], ["Ga", 0.1667, 0.3333, 0.2214], ["Ga", 0.3333, 0.6667, 0.2214], ["Ga", 0.3333, 0.1667, 0.2214], ["Ga", 0.5, 0.5, 0.2214], ["Ga", 0.6667, 0.8333, 0.2214], ["Ga", 0.5, 0.0, 0.2214], ["Ga", 0.6667, 0.3333, 0.2214], ["Ga", 0.8333, 0.6667, 0.2214], ["Ga", 0.8333, 0.1667, 0.2214], ["N", 0.1667, 0.6667, 0.2351], ["N", 0.3333, 1.0, 0.2351], ["N", 0.1667, 0.1667, 0.2351], ["N", 0.3333, 0.5, 0.2351], ["N", 0.5, 0.8333, 0.2351], ["N", 0.5, 0.3333, 0.2351], ["N", 0.6667, 0.6667, 0.2351], ["N", 0.8333, 1.0, 0.2351], ["N", 0.6667, 0.1667, 0.2351], ["N", 0.8333, 0.5, 0.2351], ["N", 0.0, 0.8333, 0.2351], ["N", 1.0, 0.3333, 0.2351], ["H", 0.3333, 1.0, 0.2568], ["H", 0.1667, 0.1667, 0.2568], ["H", 0.3333, 0.5, 0.2568], ["H", 0.5, 0.8333, 0.2568], ["H", 0.6667, 0.6667, 0.2568], ["H", 0.6667, 0.1667, 0.2568], ["H", 0.8333, 0.5, 0.2568], ["H", 0.0, 0.8333, 0.2568], ["H", 1.0, 0.3333, 0.2568], ["O", 0.5348, 0.5614, 0.7724], ["Al", 0.3477, 0.7735, 0.7591], ["Al", 0.3334, 0.483, 0.6463], ["N", 0.5823, 0.3709, 0.6935], ["O", 0.1929, 0.0707, 0.6774], ["Al", 0.2405, 0.9673, 0.6606], ["Al", 0.4645, 0.4104, 0.7953], ["Al", 0.6577, 0.33, 0.8251], ["O", 0.7579, 0.0621, 0.8574], ["O", 0.9031, 0.9122, 0.6898], ["O", 0.0993, 0.4489, 0.8183], ["O", 0.8384, 0.0876, 0.7943], ["N", 0.1136, 0.5467, 0.7069], ["Al", 0.4646, 0.4537, 0.6888], ["O", 0.3136, 0.2053, 0.8642], ["Al", 0.3716, 0.2293, 0.8999], ["O", 0.3228, 0.4095, 0.8137], ["Al", 0.8297, 0.0801, 0.7579], ["Al", 0.7364, 0.9836, 0.8212], ["O", 0.6594, 0.7879, 0.8207], ["O", 0.638, 0.2249, 0.7943], ["N", 0.6654, 0.8129, 0.6416], ["Al", 0.8185, 0.9457, 0.6616], ["O", 0.832, 0.4381, 0.8135], ["Al", 0.0525, 0.7245, 0.9375], ["Al", 0.7175, 0.1763, 0.6543], ["O", 0.0647, 0.2475, 0.8664], ["O", 0.3938, 0.6763, 0.7336], ["O", 0.358, 0.6844, 0.7913], ["Al", 0.1783, 0.3527, 0.8938], ["O", 0.9529, 0.2288, 0.7353], ["O", 0.1634, 0.341, 0.9632], ["Al", 0.7085, 0.5942, 0.7599], ["O", 0.3917, 0.6534, 0.8471], ["O", 0.3885, 0.2672, 0.7719], ["Al", 0.0147, 0.2126, 0.6477], ["O", 0.304, 0.0467, 0.9124], ["O", 0.3407, 0.5141, 0.6835], ["O", 0.6547, 0.2937, 0.6399], ["B", 0.4266, 0.5669, 0.8605], ["O", 0.6996, 0.1062, 0.7367], ["Al", 0.0069, 0.5127, 0.892], ["Al", 0.5772, 0.0383, 0.8569], ["Al", 0.0808, 0.7088, 0.714], ["O", 0.1696, 0.1325, 0.8196], ["O", 0.0241, 0.5954, 0.8592], ["O", 0.119, 0.0832, 0.7323], ["O", 0.1669, 0.7351, 0.7515], ["O", 0.7585, 0.6436, 0.6365], ["O", 0.8547, 0.7202, 0.8467], ["O", 0.9222, 0.5604, 0.9179], ["Al", 0.5191, 0.3105, 0.7324], ["O", 0.5059, 0.5743, 0.6299], ["O", 0.1804, 0.8079, 0.6836], ["O", 0.6025, 0.4581, 0.8202], ["O", 0.3136, 0.4383, 0.8697], ["O", 0.5567, 0.5895, 0.8643], ["O", 0.2403, 0.2638, 0.9157], ["O", 0.6546, 0.1333, 0.9107], ["Al", 0.3941, 0.5245, 0.7474], ["O", 0.6691, 0.4182, 0.7561], ["Al", 0.7306, 0.5546, 0.6927], ["O", 0.9031, 0.6597, 0.9628], ["N", 0.7205, 0.0299, 0.678], ["Al", 0.8325, 0.1674, 0.7047], ["O", 0.7221, 0.8681, 0.9588], ["O", 0.5072, 0.147, 0.7308], ["O", 0.073, 0.712, 0.8115], ["O", 0.8688, 0.2195, 0.633], ["Al", 0.8871, 0.1785, 0.8814], ["O", 0.3908, 0.7805, 0.6761], ["O", 0.2966, 0.6384, 0.9608], ["O", 0.2164, 0.4485, 0.7608], ["O", 0.9665, 0.038, 0.637], ["O", 0.4269, 0.944, 0.8756], ["Al", 0.008, 0.5316, 0.823], ["Al", 0.2413, 0.4991, 0.798], ["Al", 0.3089, 0.6355, 0.7001], ["Al", 0.6523, 0.1578, 0.9465], ["O", 0.9067, 0.5944, 0.6949], ["O", 0.526, 0.4451, 0.9579], ["Al", 0.8526, 0.486, 0.9507], ["Al", 0.2138, 0.7078, 0.6534], ["O", 0.5602, 0.0137, 0.6368], ["Al", 0.5018, 0.2791, 0.6584], ["O", 0.008, 0.0541, 0.9615], ["O", 0.1259, 0.4627, 0.9108], ["O", 0.1775, 0.8576, 0.9612], ["N", 0.4751, 0.955, 0.7615], ["Al", 0.4985, 0.0423, 0.7962], ["O", 0.7306, 0.652, 0.7243], ["O", 0.1354, 0.9539, 0.771], ["O", 0.1622, 0.754, 0.909], ["O", 0.2135, 0.8435, 0.6331], ["O", 0.6223, 0.6185, 0.676], ["O", 0.3764, 0.1199, 0.6392], ["O", 0.0203, 0.8339, 0.7295], ["Al", 0.2691, 0.9, 0.8889], ["O", 0.1569, 0.9033, 0.861], ["O", 0.0343, 0.5482, 0.6446], ["O", 0.4239, 0.4142, 0.7256], ["Al", 0.1581, 0.4883, 0.9483], ["Al", 0.4829, 0.7692, 0.82], ["O", 0.2931, 0.149, 0.9639], ["Al", 0.684, 0.6525, 0.8378], ["O", 0.2946, 0.6225, 0.6338], ["Al", 0.6763, 0.28, 0.8927], ["O", 0.913, 0.1137, 0.9131], ["O", 0.8331, 0.3042, 0.6833], ["Al", 0.5595, 0.8857, 0.6607], ["N", 0.5554, 0.9561, 0.8219], ["Al", 0.0579, 0.4155, 0.7404], ["Al", 0.0491, 0.7574, 0.7764], ["O", 0.3963, 0.3571, 0.6564], ["Al", 0.3218, 0.0172, 0.9485], ["O", 0.8658, 0.3367, 0.8858], ["Al", 0.1699, 0.1948, 0.9493], ["O", 0.7902, 0.1425, 0.963], ["B", 0.5565, 0.0663, 0.7417], ["O", 0.9436, 0.4419, 0.7613], ["O", 0.8191, 0.9289, 0.7455], ["O", 0.0077, 0.1906, 0.6845], ["Al", 0.0682, 0.0774, 0.6964], ["O", 0.1689, 0.3439, 0.6335], ["B", 0.6422, 0.6616, 0.6458], ["Al", 0.2648, 0.1127, 0.7891], ["N", 0.5541, 0.3281, 0.9131], ["Al", 0.2582, 0.06, 0.8411], ["Al", 0.851, 0.8304, 0.723], ["Al", 0.2189, 0.2834, 0.8426], ["O", 0.8688, 0.685, 0.7756], ["B", 0.0972, 0.9643, 0.7434], ["Al", 0.7821, 0.3744, 0.7764], ["N", 0.6807, 0.3386, 0.9586], ["O", 0.4834, 0.0406, 0.962], ["B", 0.578, 0.3747, 0.9426], ["N", 0.3596, 0.0582, 0.8123], ["Al", 0.8458, 0.0297, 0.945], ["Al", 0.9633, 0.4811, 0.6799], ["O", 0.6189, 0.2275, 0.8566], ["O", 0.0036, 0.4823, 0.9634], ["Al", 0.0194, 0.7475, 0.8459]]}, "structure_after_r2scan": {"lattice_angstrom": [[9.567, 5.524, 0.0], [-9.567, 5.524, 0.0], [0.0, 0.0, 46.913]], "sites_fractional": [["Ga", 0.0046, 0.5044, 0.6029], ["Ga", 0.1698, 0.8349, 0.5953], ["Ga", 0.9928, 0.0011, 0.5989], ["Ga", 0.1675, 0.3328, 0.5938], ["Ga", 0.3304, 0.6622, 0.5958], ["Ga", 0.3377, 0.1598, 0.6013], ["Ga", 0.5057, 0.5067, 0.5943], ["Ga", 0.6633, 0.8295, 0.6004], ["Ga", 0.5028, 0.0002, 0.5989], ["Ga", 0.6676, 0.3305, 0.6003], ["Ga", 0.8237, 0.6639, 0.6001], ["Ga", 0.835, 0.1712, 0.5945], ["N", 0.1623, 0.6641, 0.5838], ["N", 0.3384, 0.0014, 0.5835], ["N", 0.1692, 0.1614, 0.5858], ["N", 0.3332, 0.4974, 0.582], ["N", 0.4985, 0.8312, 0.5849], ["N", 0.5004, 0.332, 0.5865], ["N", 0.6702, 0.6727, 0.5819], ["N", 0.8283, 0.9992, 0.5839], ["N", 0.6659, 0.168, 0.5837], ["N", 0.8352, 0.4996, 0.5875], ["N", 0.9969, 0.8336, 0.5867], ["N", 0.0033, 0.3411, 0.5835], ["Ga", 0.165, 0.6649, 0.5427], ["Ga", 0.3351, 0.001, 0.5426], ["Ga", 0.1676, 0.1647, 0.5433], ["Ga", 0.3336, 0.5003, 0.5414], ["Ga", 0.5009, 0.8336, 0.5433], ["Ga", 0.5, 0.3321, 0.5437], ["Ga", 0.6681, 0.6688, 0.5419], ["Ga", 0.8318, 0.9987, 0.5427], ["Ga", 0.6657, 0.1668, 0.5426], ["Ga", 0.8343, 0.5, 0.5445], ["Ga", 0.9982, 0.8329, 0.5437], ["Ga", 0.0004, 0.336, 0.5423], ["N", 0.0, 0.5, 0.5291], ["N", 0.1667, 0.8333, 0.5291], ["N", 0.0, 0.0, 0.5291], ["N", 0.1667, 0.3333, 0.5291], ["N", 0.3333, 0.6667, 0.5291], ["N", 0.3333, 0.1667, 0.5291], ["N", 0.5, 0.5, 0.5291], ["N", 0.6667, 0.8333, 0.5291], ["N", 0.5, 0.0, 0.5291], ["N", 0.6667, 0.3333, 0.5291], ["N", 0.8333, 0.6667, 0.5291], ["N", 0.8333, 0.1667, 0.5291], ["Ga", 0.0, 0.5, 0.4874], ["Ga", 0.1667, 0.8333, 0.4874], ["Ga", 0.0, 0.0, 0.4874], ["Ga", 0.1667, 0.3333, 0.4874], ["Ga", 0.3333, 0.6667, 0.4874], ["Ga", 0.3333, 0.1667, 0.4874], ["Ga", 0.5, 0.5, 0.4874], ["Ga", 0.6667, 0.8333, 0.4874], ["Ga", 0.5, 0.0, 0.4874], ["Ga", 0.6667, 0.3333, 0.4874], ["Ga", 0.8333, 0.6667, 0.4874], ["Ga", 0.8333, 0.1667, 0.4874], ["N", 0.1667, 0.6667, 0.4737], ["N", 0.3333, 1.0, 0.4737], ["N", 0.1667, 0.1667, 0.4737], ["N", 0.3333, 0.5, 0.4737], ["N", 0.5, 0.8333, 0.4737], ["N", 0.5, 0.3333, 0.4737], ["N", 0.6667, 0.6667, 0.4737], ["N", 0.8333, 1.0, 0.4737], ["N", 0.6667, 0.1667, 0.4737], ["N", 0.8333, 0.5, 0.4737], ["N", 0.0, 0.8333, 0.4737], ["N", 1.0, 0.3333, 0.4737], ["Ga", 0.1667, 0.6667, 0.432], ["Ga", 0.3333, 1.0, 0.432], ["Ga", 0.1667, 0.1667, 0.432], ["Ga", 0.3333, 0.5, 0.432], ["Ga", 0.5, 0.8333, 0.432], ["Ga", 0.5, 0.3333, 0.432], ["Ga", 0.6667, 0.6667, 0.432], ["Ga", 0.8333, 1.0, 0.432], ["Ga", 0.6667, 0.1667, 0.432], ["Ga", 0.8333, 0.5, 0.432], ["Ga", 0.0, 0.8333, 0.432], ["Ga", 1.0, 0.3333, 0.432], ["N", 0.0, 0.5, 0.4183], ["N", 0.1667, 0.8333, 0.4183], ["N", 0.0, 0.0, 0.4183], ["N", 0.1667, 0.3333, 0.4183], ["N", 0.3333, 0.6667, 0.4183], ["N", 0.3333, 0.1667, 0.4183], ["N", 0.5, 0.5, 0.4183], ["N", 0.6667, 0.8333, 0.4183], ["N", 0.5, 0.0, 0.4183], ["N", 0.6667, 0.3333, 0.4183], ["N", 0.8333, 0.6667, 0.4183], ["N", 0.8333, 0.1667, 0.4183], ["Ga", 0.0, 0.5, 0.3766], ["Ga", 0.1667, 0.8333, 0.3766], ["Ga", 0.0, 0.0, 0.3766], ["Ga", 0.1667, 0.3333, 0.3766], ["Ga", 0.3333, 0.6667, 0.3766], ["Ga", 0.3333, 0.1667, 0.3766], ["Ga", 0.5, 0.5, 0.3766], ["Ga", 0.6667, 0.8333, 0.3766], ["Ga", 0.5, 0.0, 0.3766], ["Ga", 0.6667, 0.3333, 0.3766], ["Ga", 0.8333, 0.6667, 0.3766], ["Ga", 0.8333, 0.1667, 0.3766], ["N", 0.1667, 0.6667, 0.363], ["N", 0.3333, 1.0, 0.363], ["N", 0.1667, 0.1667, 0.363], ["N", 0.3333, 0.5, 0.363], ["N", 0.5, 0.8333, 0.363], ["N", 0.5, 0.3333, 0.363], ["N", 0.6667, 0.6667, 0.363], ["N", 0.8333, 1.0, 0.363], ["N", 0.6667, 0.1667, 0.363], ["N", 0.8333, 0.5, 0.363], ["N", 0.0, 0.8333, 0.363], ["N", 1.0, 0.3333, 0.363], ["H", 0.3333, 1.0, 0.3412], ["H", 0.1667, 0.1667, 0.3412], ["H", 0.3333, 0.5, 0.3412], ["H", 0.5, 0.8333, 0.3412], ["H", 0.6667, 0.6667, 0.3412], ["H", 0.6667, 0.1667, 0.3412], ["H", 0.8333, 0.5, 0.3412], ["H", 0.0, 0.8333, 0.3412], ["H", 1.0, 0.3333, 0.3412], ["Ga", 0.0024, 0.4993, 0.0035], ["Ga", 0.1643, 0.8331, 0.0012], ["Ga", 0.9983, 0.0052, 0.0005], ["Ga", 0.1686, 0.3376, 0.003], ["Ga", 0.3339, 0.6653, 0.9979], ["Ga", 0.3301, 0.1666, 0.0029], ["Ga", 0.5059, 0.4919, 0.9954], ["Ga", 0.6721, 0.8359, 0.9958], ["Ga", 0.4964, 0.0001, 0.0011], ["Ga", 0.6651, 0.3325, 0.0002], ["Ga", 0.8404, 0.6705, 0.9993], ["Ga", 0.8291, 0.1646, 0.0019], ["N", 0.1681, 0.6688, 0.0143], ["N", 0.3302, 0.9986, 0.0147], ["N", 0.1651, 0.169, 0.0151], ["N", 0.343, 0.5017, 0.0126], ["N", 0.5018, 0.8334, 0.0113], ["N", 0.4996, 0.3303, 0.0141], ["N", 0.6679, 0.6644, 0.0105], ["N", 0.832, 0.9999, 0.0145], ["N", 0.6634, 0.1665, 0.0146], ["N", 0.8334, 0.5, 0.0141], ["N", 0.0005, 0.839, 0.0135], ["N", 0.9982, 0.3306, 0.0151], ["Ga", 0.1679, 0.6676, 0.0556], ["Ga", 0.3331, 0.9997, 0.056], ["Ga", 0.1658, 0.1665, 0.0562], ["Ga", 0.3365, 0.5013, 0.0545], ["Ga", 0.5009, 0.8329, 0.054], ["Ga", 0.5005, 0.3342, 0.0554], ["Ga", 0.6662, 0.6662, 0.0535], ["Ga", 0.8327, 0.9992, 0.0554], ["Ga", 0.6661, 0.167, 0.0558], ["Ga", 0.8327, 0.5001, 0.0556], ["Ga", 0.9997, 0.8341, 0.0553], ["Ga", 0.9994, 0.3323, 0.0563], ["N", 0.0, 0.5, 0.069], ["N", 0.1667, 0.8333, 0.069], ["N", 0.0, 0.0, 0.069], ["N", 0.1667, 0.3333, 0.069], ["N", 0.3333, 0.6667, 0.069], ["N", 0.3333, 0.1667, 0.069], ["N", 0.5, 0.5, 0.069], ["N", 0.6667, 0.8333, 0.069], ["N", 0.5, 0.0, 0.069], ["N", 0.6667, 0.3333, 0.069], ["N", 0.8333, 0.6667, 0.069], ["N", 0.8333, 0.1667, 0.069], ["Ga", 0.0, 0.5, 0.1107], ["Ga", 0.1667, 0.8333, 0.1107], ["Ga", 0.0, 0.0, 0.1107], ["Ga", 0.1667, 0.3333, 0.1107], ["Ga", 0.3333, 0.6667, 0.1107], ["Ga", 0.3333, 0.1667, 0.1107], ["Ga", 0.5, 0.5, 0.1107], ["Ga", 0.6667, 0.8333, 0.1107], ["Ga", 0.5, 0.0, 0.1107], ["Ga", 0.6667, 0.3333, 0.1107], ["Ga", 0.8333, 0.6667, 0.1107], ["Ga", 0.8333, 0.1667, 0.1107], ["N", 0.1667, 0.6667, 0.1244], ["N", 0.3333, 1.0, 0.1244], ["N", 0.1667, 0.1667, 0.1244], ["N", 0.3333, 0.5, 0.1244], ["N", 0.5, 0.8333, 0.1244], ["N", 0.5, 0.3333, 0.1244], ["N", 0.6667, 0.6667, 0.1244], ["N", 0.8333, 1.0, 0.1244], ["N", 0.6667, 0.1667, 0.1244], ["N", 0.8333, 0.5, 0.1244], ["N", 0.0, 0.8333, 0.1244], ["N", 1.0, 0.3333, 0.1244], ["Ga", 0.1667, 0.6667, 0.1661], ["Ga", 0.3333, 1.0, 0.1661], ["Ga", 0.1667, 0.1667, 0.1661], ["Ga", 0.3333, 0.5, 0.1661], ["Ga", 0.5, 0.8333, 0.1661], ["Ga", 0.5, 0.3333, 0.1661], ["Ga", 0.6667, 0.6667, 0.1661], ["Ga", 0.8333, 1.0, 0.1661], ["Ga", 0.6667, 0.1667, 0.1661], ["Ga", 0.8333, 0.5, 0.1661], ["Ga", 0.0, 0.8333, 0.1661], ["Ga", 1.0, 0.3333, 0.1661], ["N", 0.0, 0.5, 0.1797], ["N", 0.1667, 0.8333, 0.1797], ["N", 0.0, 0.0, 0.1797], ["N", 0.1667, 0.3333, 0.1797], ["N", 0.3333, 0.6667, 0.1797], ["N", 0.3333, 0.1667, 0.1797], ["N", 0.5, 0.5, 0.1797], ["N", 0.6667, 0.8333, 0.1797], ["N", 0.5, 0.0, 0.1797], ["N", 0.6667, 0.3333, 0.1797], ["N", 0.8333, 0.6667, 0.1797], ["N", 0.8333, 0.1667, 0.1797], ["Ga", 0.0, 0.5, 0.2214], ["Ga", 0.1667, 0.8333, 0.2214], ["Ga", 0.0, 0.0, 0.2214], ["Ga", 0.1667, 0.3333, 0.2214], ["Ga", 0.3333, 0.6667, 0.2214], ["Ga", 0.3333, 0.1667, 0.2214], ["Ga", 0.5, 0.5, 0.2214], ["Ga", 0.6667, 0.8333, 0.2214], ["Ga", 0.5, 0.0, 0.2214], ["Ga", 0.6667, 0.3333, 0.2214], ["Ga", 0.8333, 0.6667, 0.2214], ["Ga", 0.8333, 0.1667, 0.2214], ["N", 0.1667, 0.6667, 0.2351], ["N", 0.3333, 1.0, 0.2351], ["N", 0.1667, 0.1667, 0.2351], ["N", 0.3333, 0.5, 0.2351], ["N", 0.5, 0.8333, 0.2351], ["N", 0.5, 0.3333, 0.2351], ["N", 0.6667, 0.6667, 0.2351], ["N", 0.8333, 1.0, 0.2351], ["N", 0.6667, 0.1667, 0.2351], ["N", 0.8333, 0.5, 0.2351], ["N", 0.0, 0.8333, 0.2351], ["N", 1.0, 0.3333, 0.2351], ["H", 0.3333, 1.0, 0.2568], ["H", 0.1667, 0.1667, 0.2568], ["H", 0.3333, 0.5, 0.2568], ["H", 0.5, 0.8333, 0.2568], ["H", 0.6667, 0.6667, 0.2568], ["H", 0.6667, 0.1667, 0.2568], ["H", 0.8333, 0.5, 0.2568], ["H", 0.0, 0.8333, 0.2568], ["H", 1.0, 0.3333, 0.2568], ["O", 0.528, 0.5578, 0.7726], ["Al", 0.3419, 0.7701, 0.7594], ["Al", 0.3305, 0.4819, 0.6462], ["N", 0.5741, 0.3658, 0.6939], ["O", 0.1886, 0.0679, 0.6777], ["Al", 0.2351, 0.9631, 0.6613], ["Al", 0.4577, 0.4061, 0.7954], ["Al", 0.6495, 0.323, 0.8249], ["O", 0.7525, 0.0565, 0.8573], ["O", 0.8995, 0.9089, 0.6897], ["O", 0.0902, 0.4431, 0.8179], ["O", 0.8311, 0.0823, 0.7942], ["N", 0.1084, 0.543, 0.7066], ["Al", 0.4579, 0.4497, 0.6889], ["O", 0.3112, 0.2032, 0.8641], ["Al", 0.3689, 0.2274, 0.8996], ["O", 0.3158, 0.4057, 0.8135], ["Al", 0.8212, 0.0772, 0.7579], ["Al", 0.7297, 0.9772, 0.8211], ["O", 0.6536, 0.7818, 0.8206], ["O", 0.6328, 0.2204, 0.7938], ["N", 0.6631, 0.8117, 0.6417], ["Al", 0.8153, 0.945, 0.662], ["O", 0.8243, 0.4333, 0.8136], ["Al", 0.0485, 0.724, 0.937], ["Al", 0.7139, 0.1737, 0.6545], ["O", 0.0606, 0.2436, 0.8663], ["O", 0.3881, 0.6731, 0.7337], ["O", 0.3512, 0.6789, 0.7914], ["Al", 0.1745, 0.3489, 0.8936], ["O", 0.9456, 0.2265, 0.7353], ["O", 0.161, 0.3383, 0.963], ["Al", 0.7016, 0.5912, 0.7604], ["O", 0.3864, 0.6514, 0.8476], ["O", 0.3827, 0.2639, 0.7715], ["Al", 0.0115, 0.2118, 0.6482], ["O", 0.3021, 0.0464, 0.9122], ["O", 0.3362, 0.512, 0.6832], ["O", 0.6493, 0.2904, 0.6398], ["B", 0.4221, 0.5648, 0.8607], ["O", 0.6925, 0.106, 0.7366], ["Al", 0.9999, 0.5038, 0.8915], ["Al", 0.5719, 0.0326, 0.8563], ["Al", 0.0751, 0.7048, 0.7145], ["O", 0.165, 0.1292, 0.8195], ["O", 0.0195, 0.5908, 0.8594], ["O", 0.1127, 0.0791, 0.7327], ["O", 0.1602, 0.7304, 0.7517], ["O", 0.7549, 0.6411, 0.6362], ["O", 0.8491, 0.713, 0.8473], ["O", 0.9224, 0.5574, 0.9179], ["Al", 0.5092, 0.3056, 0.7331], ["O", 0.5028, 0.5743, 0.6297], ["O", 0.1742, 0.8041, 0.6838], ["O", 0.5951, 0.4522, 0.8202], ["O", 0.3089, 0.435, 0.8696], ["O", 0.552, 0.5866, 0.8642], ["O", 0.2368, 0.2603, 0.9156], ["O", 0.6505, 0.1291, 0.9113], ["Al", 0.3878, 0.5218, 0.7477], ["O", 0.6621, 0.4156, 0.7562], ["Al", 0.7231, 0.5485, 0.6937], ["O", 0.8995, 0.6572, 0.9624], ["N", 0.7161, 0.028, 0.6781], ["Al", 0.8232, 0.1641, 0.7053], ["O", 0.7191, 0.8653, 0.9588], ["O", 0.4959, 0.1416, 0.7312], ["O", 0.0652, 0.7067, 0.8116], ["O", 0.8655, 0.2182, 0.6329], ["Al", 0.8831, 0.1722, 0.8809], ["O", 0.3855, 0.7772, 0.6762], ["O", 0.2924, 0.6347, 0.9607], ["O", 0.209, 0.4448, 0.7607], ["O", 0.9625, 0.0377, 0.6369], ["O", 0.4244, 0.9424, 0.8759], ["Al", 1.0, 0.5265, 0.823], ["Al", 0.2331, 0.4942, 0.7979], ["Al", 0.3038, 0.6319, 0.7004], ["Al", 0.6494, 0.1554, 0.9467], ["O", 0.8998, 0.5898, 0.6952], ["O", 0.5225, 0.442, 0.9577], ["Al", 0.8507, 0.4833, 0.9505], ["Al", 0.2087, 0.705, 0.6539], ["O", 0.5579, 0.0115, 0.6367], ["Al", 0.4969, 0.276, 0.6588], ["O", 0.005, 0.0515, 0.9614], ["O", 0.121, 0.4583, 0.9107], ["O", 0.1739, 0.8556, 0.9612], ["N", 0.4706, 0.9497, 0.7614], ["Al", 0.493, 0.0377, 0.7959], ["O", 0.7241, 0.6488, 0.7247], ["O", 0.1301, 0.949, 0.7713], ["O", 0.1611, 0.7575, 0.9093], ["O", 0.2097, 0.8413, 0.6333], ["O", 0.6183, 0.6145, 0.676], ["O", 0.3713, 0.1164, 0.6395], ["O", 0.0141, 0.83, 0.7296], ["Al", 0.2665, 0.8997, 0.8885], ["O", 0.1534, 0.9008, 0.8607], ["O", 0.0298, 0.5464, 0.6447], ["O", 0.4172, 0.4125, 0.7257], ["Al", 0.1539, 0.4849, 0.948], ["Al", 0.4768, 0.7637, 0.8199], ["O", 0.2898, 0.1462, 0.9637], ["Al", 0.6793, 0.6479, 0.8378], ["O", 0.2897, 0.6206, 0.6337], ["Al", 0.6708, 0.2727, 0.8925], ["O", 0.9094, 0.1083, 0.9129], ["O", 0.8282, 0.3013, 0.6833], ["Al", 0.5554, 0.8839, 0.661], ["N", 0.5496, 0.9505, 0.8215], ["Al", 0.0506, 0.4125, 0.7405], ["Al", 0.042, 0.7531, 0.7766], ["O", 0.3935, 0.356, 0.6558], ["Al", 0.3185, 0.0144, 0.948], ["O", 0.8606, 0.3297, 0.8856], ["Al", 0.1665, 0.1917, 0.9489], ["O", 0.7879, 0.14, 0.963], ["B", 0.5478, 0.0625, 0.7419], ["O", 0.9357, 0.4407, 0.7607], ["O", 0.811, 0.9285, 0.7442], ["O", 0.0035, 0.1869, 0.6846], ["Al", 0.0638, 0.0746, 0.6969], ["O", 0.165, 0.3425, 0.6335], ["B", 0.6397, 0.6603, 0.646], ["Al", 0.2602, 0.1089, 0.7891], ["N", 0.5518, 0.3255, 0.913], ["Al", 0.2548, 0.0579, 0.8408], ["Al", 0.8451, 0.827, 0.723], ["Al", 0.2147, 0.2801, 0.8423], ["O", 0.8619, 0.6836, 0.7759], ["B", 0.0915, 0.96, 0.7438], ["Al", 0.775, 0.3712, 0.7763], ["N", 0.6786, 0.3363, 0.9586], ["O", 0.48, 0.0384, 0.962], ["B", 0.5752, 0.3718, 0.9423], ["N", 0.3568, 0.0571, 0.8122], ["Al", 0.842, 0.0266, 0.9448], ["Al", 0.9577, 0.4783, 0.68], ["O", 0.6144, 0.2219, 0.8566], ["O", 0.9995, 0.4766, 0.9636], ["Al", 0.0151, 0.7437, 0.8462]]}, "definitions": "The barrier for holes is the channel's valence edge less the insulator's, and that for electrons is the insulator's conduction edge less the channel's. By our own rule, the glass's valence edge passes over one filled level for every 20 anions, which in oxides usually puts it 0.2 to 0.7 eV under the highest, and with nitrogen can put it further. Its conduction edge passes over up to as many empty levels that are spread over fewer than ten atoms.", "run_times": ["r²SCAN and HSE06 on the channel's crystal (4 atoms): 11 s on 16 vCPUs (Intel Xeon).", "melt, quench and vibrations of the glass with PET-MAD, 6 runs (124 atoms): 2,719 to 2,850 s each on 4 vCPUs (AMD EPYC).", "r²SCAN relaxation of the glass in the DFT code, 6 runs (124 atoms): 124 to 385 s each on 16 vCPUs (AMD EPYC, Intel Xeon).", "levels of the glass in the DFT code, once with HSE06 and twice with dielectric-dependent PBE0, 6 runs (124 atoms): 213 to 291 s each on 16 vCPUs (Intel Xeon).", "melt and quench of the insulator on the channel with PET-MAD, 10 runs (310 atoms): 1,317 to 3,810 s each on 16 vCPUs (AMD EPYC, Intel Xeon).", "r²SCAN relaxation of the stack in the DFT code, 10 runs (400 atoms): 269 to 1,374 s each on 16 vCPUs (AMD EPYC, Intel Xeon)."]}